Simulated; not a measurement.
{"material": "amorphous In₀.₆Sc₀.₄O₁.₅ on GaN", "family": "amorphous insulators on GaN and silicon carbide", "design": {"channel": "GaN", "host": "In", "guest": "Sc", "share": 0.4, "nitrogen": 0}, "what": "one cell of amorphous In₀.₆Sc₀.₄O₁.₅", "formula": "In28Sc18O69", "method": "Quenched from the melt with the learned potential PET-MAD, which also gave the vibrations, and relaxed with its cell in r²SCAN (our DFT code). The gap with vibrations is from one snapshot, so its difference from the gap at rest is noisy. A gap is at Γ. It passes over one filled level for every 20 anions, and up to as many empty ones that are spread over fewer than ten atoms. The optical permittivity is from r²SCAN in VASP.", "check_against_measurements": {"summary": "Barriers for holes were compared with 18 photoemission values from three groups, mostly of simple oxides on GaN. A change of insulator within one group's values was 0.63 eV off, against 1.03 eV for predicting no change, but among the metal oxides alone it was hardly better than predicting no change. Barriers for electrons failed the same check (1.6 eV off, no better than no change), and oxynitrides, the interface's own dipole and the other properties are unchecked.", "properties": {"barrier for holes": {"bar": "missed, with an error in a change of 0.63 eV, where 0.5 was allowed and predicting no change gives 1.03", "least_change_taken_as_resolved": "0.65 eV"}}, "failed": {"barrier for electrons": "an error in a change of 1.63 eV, against a bar of 0.50 and 1.60 for predicting no change"}}, "known_limit": "Against 12 measured cases on GaN and SiC, ten of this method's conduction edges were within about 0.8 eV, as often high as low. MgO's was about 3 eV too low, and that of an oxide of Al and Ti 1.5 eV too high. So a change in the barrier for electrons between insulators was no better than predicting none.", "caveats": ["By our own rule, a cell is partly crystallised if its cations' strongest Bragg peak is over half a perfect crystal's. Glassy ones have 0.15 to 0.4 of it, and some lie between.", "The hybrid's gaps of these glasses can miss those of real films by about 2 eV either way. Silica's is 9.9 eV against a measured 8.9 (Afanas'ev and Stesmans, 2000), and MgO's barriers on GaN are 2.3 eV for holes and 0.1 for electrons, against a measured 1.2 and 2.8 (Supardan and colleagues, 2019)."], "quench_ps": 14.4, "partly_crystallised": false, "density_g_cm3": 5.54, "optical_permittivity_zz": 4.224, "gap_ev": {"r2scan": 2.196, "hse06": 3.156, "dielectric_dependent_pbe0": 3.767, "dielectric_dependent_pbe0_with_vibrations": 3.512}, "cations": {"In": {"anions_around": 5.393, "median_bond_angstrom": 2.157}, "Sc": {"anions_around": 5.778, "median_bond_angstrom": 2.106}}, "largest_force_left_ev_angstrom": 0.026, "structure_from_learned_potential": {"lattice_angstrom": [[11.545, 0.0, 0.0], [0.0, 11.545, 0.0], [0.0, 0.0, 11.545]], "sites_fractional": [["O", 0.8607, 0.0995, 0.0631], ["O", 0.7119, 0.5443, 0.1492], ["O", 0.323, 0.6395, 0.1496], ["O", 0.3679, 0.87, 0.9046], ["In", 0.5169, 0.148, 0.2077], ["In", 0.9333, 0.7815, 0.3326], ["In", 0.1561, 0.4856, 0.4861], ["In", 0.9972, 0.0023, 0.7688], ["O", 0.8472, 0.8016, 0.0442], ["Sc", 0.8416, 0.9987, 0.5307], ["O", 0.1165, 0.2796, 0.0518], ["In", 0.6924, 0.9976, 0.7765], ["Sc", 0.3911, 0.9299, 0.3969], ["O", 0.4525, 0.1224, 0.3781], ["In", 0.3753, 0.4012, 0.6637], ["Sc", 0.772, 0.2388, 0.6641], ["In", 0.6175, 0.7931, 0.5719], ["O", 0.5158, 0.697, 0.0289], ["O", 0.0229, 0.7181, 0.1775], ["In", 0.3303, 0.2673, 0.0033], ["O", 0.4472, 0.4432, 0.5024], ["In", 0.2897, 0.2113, 0.4183], ["O", 0.2225, 0.6227, 0.9067], ["In", 0.9254, 0.0918, 0.2589], ["O", 0.0771, 0.0433, 0.1552], ["O", 0.5513, 0.415, 0.7223], ["In", 0.3801, 0.5754, 0.9867], ["Sc", 0.4181, 0.6, 0.4349], ["O", 0.3782, 0.2183, 0.5849], ["O", 0.0536, 0.4725, 0.7978], ["O", 0.5344, 0.4699, 0.97], ["O", 0.4839, 0.2151, 0.9209], ["O", 0.7929, 0.3602, 0.7918], ["In", 0.878, 0.5149, 0.7815], ["O", 0.2918, 0.9162, 0.5377], ["O", 0.8058, 0.8338, 0.4549], ["O", 0.557, 0.927, 0.4631], ["O", 0.7238, 0.4504, 0.4009], ["O", 0.1345, 0.0809, 0.6538], ["In", 0.8904, 0.4989, 0.465], ["Sc", 0.6191, 0.3868, 0.1433], ["Sc", 0.0083, 0.8801, 0.1], ["O", 0.5898, 0.6397, 0.4863], ["Sc", 0.6628, 0.5868, 0.9858], ["O", 0.235, 0.3152, 0.2807], ["O", 0.8502, 0.6261, 0.3159], ["O", 0.4535, 0.3218, 0.1543], ["O", 0.4027, 0.9152, 0.2209], ["Sc", 0.4617, 0.751, 0.2022], ["O", 0.7113, 0.3289, 0.0122], ["Sc", 0.893, 0.6032, 0.1257], ["In", 0.4317, 0.0422, 0.9297], ["Sc", 0.6708, 0.6068, 0.3148], ["O", 0.9551, 0.693, 0.7745], ["O", 0.6354, 0.0143, 0.1678], ["O", 0.2353, 0.0407, 0.3593], ["O", 0.7955, 0.5644, 0.6165], ["O", 0.8949, 0.1139, 0.6544], ["In", 0.1359, 0.6252, 0.727], ["In", 0.1972, 0.7123, 0.2602], ["O", 0.0117, 0.4836, 0.1024], ["Sc", 0.6018, 0.3284, 0.8693], ["O", 0.8401, 0.584, 0.9529], ["In", 0.5337, 0.1317, 0.5428], ["O", 0.4991, 0.5535, 0.2797], ["O", 0.0308, 0.4632, 0.3621], ["O", 0.9857, 0.8991, 0.6068], ["O", 0.9832, 0.1667, 0.8649], ["Sc", 0.2533, 0.0017, 0.1879], ["O", 0.6262, 0.7681, 0.2622], ["O", 0.9967, 0.0647, 0.4374], ["O", 0.9135, 0.2658, 0.2803], ["In", 0.6837, 0.9292, 0.3212], ["In", 0.0251, 0.2064, 0.5571], ["O", 0.8708, 0.9216, 0.2273], ["O", 0.2575, 0.5579, 0.3555], ["In", 0.5307, 0.7918, 0.8736], ["O", 0.6782, 0.6963, 0.8521], ["O", 0.4878, 0.7804, 0.6982], ["O", 0.4188, 0.0402, 0.7399], ["O", 0.8833, 0.3189, 0.5374], ["In", 0.3443, 0.4537, 0.2259], ["In", 0.2759, 0.163, 0.7338], ["Sc", 0.8339, 0.7659, 0.8748], ["In", 0.2022, 0.806, 0.9348], ["In", 0.0617, 0.3522, 0.2216], ["In", 0.6245, 0.4637, 0.5608], ["O", 0.0255, 0.6064, 0.5598], ["O", 0.7533, 0.8429, 0.6776], ["O", 0.3691, 0.1063, 0.1019], ["Sc", 0.7574, 0.9633, 0.0521], ["In", 0.1191, 0.4465, 0.9601], ["O", 0.3729, 0.7554, 0.3644], ["O", 0.1021, 0.8166, 0.3813], ["In", 0.8965, 0.7378, 0.6072], ["O", 0.6533, 0.2746, 0.5366], ["O", 0.7047, 0.1722, 0.827], ["O", 0.6827, 0.0655, 0.6144], ["O", 0.17, 0.3059, 0.5283], ["O", 0.6021, 0.9524, 0.9282], ["In", 0.3383, 0.88, 0.7024], ["Sc", 0.8303, 0.2225, 0.9368], ["O", 0.8383, 0.9467, 0.8671], ["O", 0.2897, 0.3306, 0.8066], ["O", 0.1849, 0.8007, 0.7506], ["Sc", 0.1269, 0.9509, 0.4947], ["O", 0.265, 0.5479, 0.6204], ["O", 0.6527, 0.2618, 0.2538], ["Sc", 0.0855, 0.1203, 0.9901], ["Sc", 0.7613, 0.2711, 0.383], ["O", 0.2819, 0.4349, 0.0448], ["O", 0.7696, 0.0826, 0.3883], ["O", 0.246, 0.1142, 0.9124], ["O", 0.1927, 0.849, 0.1157], ["O", 0.0636, 0.9303, 0.9339]]}, "structure_after_r2scan": {"lattice_angstrom": [[11.445, 0.074, 0.189], [0.074, 11.671, -0.198], [0.189, -0.198, 11.514]], "sites_fractional": [["O", 0.8725, 0.1059, 0.059], ["O", 0.7224, 0.5346, 0.1545], ["O", 0.3294, 0.634, 0.1526], ["O", 0.3706, 0.878, 0.8921], ["In", 0.5205, 0.1468, 0.2138], ["In", 0.9348, 0.7737, 0.336], ["In", 0.1521, 0.4871, 0.4814], ["In", 0.9989, 0.0074, 0.7647], ["O", 0.8398, 0.8304, 0.0388], ["Sc", 0.8447, 0.0053, 0.5241], ["O", 0.1359, 0.2614, 0.0565], ["In", 0.6932, 0.0018, 0.7687], ["Sc", 0.3942, 0.9287, 0.3957], ["O", 0.4535, 0.1212, 0.3848], ["In", 0.3648, 0.4044, 0.6665], ["Sc", 0.7684, 0.244, 0.6667], ["In", 0.6219, 0.797, 0.5634], ["O", 0.5104, 0.7049, 0.0248], ["O", 0.0189, 0.7084, 0.1711], ["In", 0.3263, 0.2584, 0.0307], ["O", 0.448, 0.4487, 0.5085], ["In", 0.2893, 0.2114, 0.4169], ["O", 0.238, 0.6316, 0.8954], ["In", 0.9289, 0.0906, 0.2618], ["O", 0.0792, 0.0368, 0.1565], ["O", 0.5371, 0.4196, 0.7335], ["In", 0.3804, 0.5726, 0.9837], ["Sc", 0.419, 0.5997, 0.4363], ["O", 0.37, 0.2267, 0.59], ["O", 0.0473, 0.4802, 0.7985], ["O", 0.5431, 0.476, 0.9866], ["O", 0.4679, 0.2239, 0.9121], ["O", 0.7875, 0.3653, 0.8014], ["In", 0.8701, 0.5216, 0.788], ["O", 0.2912, 0.9189, 0.5371], ["O", 0.8021, 0.8349, 0.4606], ["O", 0.5596, 0.9261, 0.457], ["O", 0.7221, 0.4476, 0.4055], ["O", 0.1344, 0.0847, 0.6502], ["In", 0.8878, 0.4965, 0.4672], ["Sc", 0.617, 0.3889, 0.1536], ["Sc", 0.0043, 0.8745, 0.102], ["O", 0.5898, 0.64, 0.485], ["Sc", 0.6633, 0.6012, 0.0046], ["O", 0.2391, 0.3134, 0.2788], ["O", 0.8517, 0.6214, 0.3242], ["O", 0.4532, 0.3171, 0.159], ["O", 0.4044, 0.9079, 0.2191], ["Sc", 0.4667, 0.7472, 0.2035], ["O", 0.7022, 0.3153, 0.0202], ["Sc", 0.9027, 0.5777, 0.1287], ["In", 0.4333, 0.0478, 0.9191], ["Sc", 0.674, 0.6038, 0.32], ["O", 0.9541, 0.6972, 0.774], ["O", 0.6407, 0.0147, 0.1684], ["O", 0.2377, 0.039, 0.3581], ["O", 0.7885, 0.5609, 0.6242], ["O", 0.8927, 0.1184, 0.6553], ["In", 0.1339, 0.6288, 0.7323], ["In", 0.1973, 0.7103, 0.2553], ["O", 0.0088, 0.4519, 0.083], ["Sc", 0.5958, 0.3336, 0.877], ["O", 0.844, 0.5979, 0.964], ["In", 0.5266, 0.1307, 0.5545], ["O", 0.5051, 0.5453, 0.2774], ["O", 0.0309, 0.4643, 0.3538], ["O", 0.9829, 0.9027, 0.6029], ["O", 0.9922, 0.176, 0.864], ["Sc", 0.2564, 0.9942, 0.1854], ["O", 0.6339, 0.7617, 0.2573], ["O", 0.9996, 0.0682, 0.4377], ["O", 0.9152, 0.2638, 0.283], ["In", 0.6911, 0.9256, 0.314], ["In", 0.0246, 0.2098, 0.5596], ["O", 0.8812, 0.9172, 0.2411], ["O", 0.2585, 0.5614, 0.357], ["In", 0.533, 0.7907, 0.8664], ["O", 0.6812, 0.6911, 0.8588], ["O", 0.4893, 0.7791, 0.6913], ["O", 0.4284, 0.0446, 0.7237], ["O", 0.8807, 0.3204, 0.5402], ["In", 0.3433, 0.4558, 0.2243], ["In", 0.2723, 0.1646, 0.7383], ["Sc", 0.8308, 0.7756, 0.8739], ["In", 0.2065, 0.8108, 0.9289], ["In", 0.0647, 0.344, 0.2183], ["In", 0.6211, 0.4667, 0.5708], ["O", 0.0187, 0.6097, 0.5532], ["O", 0.7452, 0.8341, 0.6886], ["O", 0.3772, 0.0982, 0.1039], ["Sc", 0.7562, 0.9817, 0.0355], ["In", 0.1291, 0.4106, 0.9363], ["O", 0.38, 0.7539, 0.3665], ["O", 0.1037, 0.8162, 0.3777], ["In", 0.8957, 0.7418, 0.6093], ["O", 0.6474, 0.2746, 0.5461], ["O", 0.7037, 0.1751, 0.8274], ["O", 0.6836, 0.0639, 0.6079], ["O", 0.1643, 0.3104, 0.5204], ["O", 0.6011, 0.9556, 0.9202], ["In", 0.3407, 0.8822, 0.698], ["Sc", 0.8314, 0.2301, 0.9341], ["O", 0.8401, 0.9572, 0.8573], ["O", 0.2607, 0.3364, 0.8049], ["O", 0.1833, 0.8045, 0.7455], ["Sc", 0.1279, 0.9532, 0.4921], ["O", 0.2571, 0.5467, 0.6183], ["O", 0.6493, 0.2631, 0.2606], ["Sc", 0.0782, 0.109, 0.9917], ["Sc", 0.7578, 0.2701, 0.387], ["O", 0.2811, 0.4347, 0.0418], ["O", 0.7712, 0.0839, 0.3857], ["O", 0.247, 0.1029, 0.9088], ["O", 0.1928, 0.8419, 0.1128], ["O", 0.0608, 0.9301, 0.9349]]}, "run_times": ["r²SCAN and HSE06 on the channel's crystal in our DFT code (4 atoms): 11 s on 16 vCPUs (Intel Xeon).", "melt, quench and vibrations of the glass with PET-MAD, 6 runs (115 atoms): 2,616 to 2,950 s each on 4 vCPUs (AMD EPYC).", "r²SCAN relaxation of the glass in our DFT code, 6 runs (115 atoms): 189 to 421 s each on 16 vCPUs (AMD EPYC, Intel Xeon).", "levels of the glass in our DFT code, once with HSE06 and twice with dielectric-dependent PBE0, 6 runs (115 atoms): 357 to 938 s each on 16 vCPUs (AMD EPYC, Intel Xeon).", "melt and quench of the insulator on the channel with PET-MAD, 10 runs (297 atoms): 809 to 1,800 s each on 16 vCPUs (AMD EPYC, Intel Xeon).", "r²SCAN relaxation of the stack in our DFT code, 10 runs (387 atoms): 400 to 753 s each on 16 vCPUs (AMD EPYC, Intel Xeon)."]}